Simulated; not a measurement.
{"formula": "Rb2PuBr2Cl4", "space_group": "C2/m", "property": "relaxed structure and formation energy", "method": {"name": "r²SCAN+U (U = 1 eV on Pu)", "program": "dft", "known_error": "On 18 oxides and halides of Np and Pu in our tests, each left out of the fit of its elements' energies, it missed measured formation enthalpies by 0.04 eV per atom on average, but, partly against estimated enthalpies, it put some halides 0.05 to 0.27 too low."}, "notes": ["A learned potential took the relaxation's first steps, and DFT finished it. No distortion of lower symmetry was looked for, except any that an order of spins or orbitals brings, so the crystal may be unstable against one.", "The values with spin–orbit coupling rest on a further run, with no atom moved and the spins started along c. All the others leave it out.", "The hull is built from a list of measured and predicted phases of these elements, in the same method. Most of those were relaxed by a learned potential and then loosely by DFT, which in a few left the potential's cell as it was.", "The energies of the metals with a U, and of O₂, F₂ and Cl₂, each have a shift that is fitted to measured formation enthalpies.", "The density takes Pu's mass number as 244.", "The formation energy is relative to bcc Rb, Pu's fitted energy, solid Br₂ and Cl₂'s fitted energy.", "Our list of phases has no other structure of this formula, so none was compared.", "The moments on plutonium are the spins alone, without the orbital moment, which opposes the spin and is usually as large or larger. The real moments on plutonium, and their order, may be quite different, or they may vanish.", "Plutonium has no stable isotope, so this crystal is radioactive.", "The formation energy isn't corrected for spin–orbit coupling.", "In our tests on NpO₂ and PuO₂, the gap in r²SCAN+U was 0.9 to 1.4 eV too narrow (against the measured gaps in McCleskey et al., J. Appl. Phys. 113, 013515, 2013).", "r²SCAN+U can choose the wrong magnetic order, or give one to a crystal that really has none."], "caution": "Some of these results are doubtful; see the notes after them.", "values": {"formation_energy_eV_per_atom": -2.082, "energy_above_hull_meV_per_atom": 4, "band_gap_eV": 1.48, "gap_is_direct": false, "least_direct_gap_eV": 1.54, "density_g_per_cm3": 3.9, "volume_Å3_per_atom": 33.91, "magnetic_order": "ferromagnetic", "kind_of_order_is_decided_in_this_method": false, "net_moment_μB_per_formula_unit": 4.0, "band_gap_with_spin_orbit_eV": 1.43, "dimensions_of_bonding": 3, "is_polar": false, "nearest_neighbours_Å": {"Pu–Cl": 2.6, "Pu–Br": 2.77, "Rb–Cl": 3.42}, "neighbours": {"Rb": "6 Cl (2 at 3.42, 2 at 3.46 and 2 at 4.03 Å) and 4 Br (1 at 3.54, 2 at 3.75 and 1 at 4.08 Å) [2 more Cl at 4.31 Å]", "Pu": "4 Cl at 2.60 Å and 2 Br at 2.77 Å [PuCl₄Br₂ octahedron]", "Br": "1 Pu at 2.77 Å and 4 Rb (1 at 3.54, 2 at 3.75 and 1 at 4.08 Å)", "Cl": "1 Pu at 2.60 Å and 3 Rb (1 at 3.42, 1 at 3.46 and 1 at 4.03 Å)"}, "lowest_mixture_of_other_formulas": [{"formula": "Rb2PuCl5", "space_group": "Pnma", "share_of_atoms": 0.593, "formation_energy_eV_per_atom": -2.41, "structure_is_from": "the Materials Project"}, {"formula": "RbBr3", "space_group": "Pnma", "share_of_atoms": 0.198, "formation_energy_eV_per_atom": -1.064, "structure_is_by_analogy": true}, {"formula": "Rb2PuBr6", "space_group": "P4/mnc", "share_of_atoms": 0.111, "formation_energy_eV_per_atom": -1.839, "structure_is_by_analogy": true}, {"formula": "PuCl3", "space_group": "P6_3/m", "share_of_atoms": 0.099, "formation_energy_eV_per_atom": -2.461, "structure_is_from": "the Materials Project"}], "energy_above_that_mixture_meV_per_atom": 4}, "structure": {"cell": {"a": 13.021, "b": 7.37, "c": 7.613, "beta": 123.32}, "sites": [["Rb", "4i", 0.2394, 0, 0.7126], ["Pu", "2a", 0, 0, 0], ["Br", "4i", 0.2522, 0, 0.1886], ["Cl", "8j", 0.0339, 0.2431, 0.2746]], "relaxed_in": "r²SCAN+U (U = 1 eV on Pu)", "before_relaxation": {"source": "a calculated one from the Alexandria database", "space_group": "I4/mmm", "cell": {"a": 7.615, "c": 10.917}, "sites": [["Rb", "4d", 0, 0.5, 0.25], ["Pu", "2a", 0, 0, 0], ["Br", "4e", 0, 0, 0.2537], ["Cl", "8h", 0.2404, 0.2404, 0]]}}, "notes_on_the_results": {"notes": ["Another state ties with parallel spins, which are shown by convention.", "The crystal's relaxation moved far from the starting structure.", "The crystal's relaxation began in space group I4/mmm with 9 atoms in the primitive cell, and didn't keep that symmetry.", "The magnetic order is undecided, since the lowest states are too close to rank with confidence. The spins lie 7.4 Å or more apart and hardly couple, so they would be paramagnetic at all but the lowest temperatures.", "Occupations of the f shells' natural orbitals, out of 1 for each spin, with U = 1 eV on Pu: Pu, majority 0.99 × 4, 0.21, 0.20, 0.09 and minority 0.12 × 2, 0.09, 0.04 × 2, 0.03, 0.00. These 5f orbitals are found without spin–orbit coupling, which would mix them, so the real states are combinations of them.", "The electrons with a U may settle in several states, and this is the lowest that a search found in this cell. The orbitals with a U have less symmetry than the starting structure, and the atoms were free to follow. An order of f orbitals can distort a crystal far more here than it really does.", "The band gap is indirect, from Γ to the zone-boundary point k = (0, 0, 0.5). Both edges of the gap belong to the majority spin. The least direct gap within one spin lies at the zone-boundary point k = (1, 0, −0.5). Here k is in the reciprocal axes of the conventional cell."]}, "run_times": {"relaxation_and_ground_state": ["The learned potential PET-OMat, first guess at the structure, which DFT may not use (9 atoms): 7 s on 4 vCPUs (AMD EPYC).", "r²SCAN+U single point, 14 runs (spin-polarised): from 16 s (9 atoms, 16 k-points, light settings) to 2.5 min (18 atoms, 18 k-points, light settings) on 4 vCPUs (Intel Xeon), summing to 14 min.", "r²SCAN+U single point, 5 runs (spin-polarised): from 23 s (18 atoms, 18 k-points, light settings) to 91 s (18 atoms, 64 k-points) on 16 vCPUs, summing to 4.3 min.", "r²SCAN+U search for the lowest filling of the orbitals, 3 runs (9 atoms, 2×2×2 k-mesh, spin-polarised, light settings): 27 s to 3.6 min each on 4 vCPUs (Intel Xeon), summing to 4.6 min.", "r²SCAN+U relaxation (9 atoms, 3×3×3 k-mesh, spin-polarised, 17 steps): 11 min on 4 vCPUs (Intel Xeon).", "r²SCAN+U relaxation (9 atoms, 3×3×3 k-mesh, spin-polarised, 8 steps): 87 s on 16 vCPUs (AMD EPYC).", "r²SCAN+U single point with band energies, 2 runs (9 atoms, 128 k-points, spin-polarised): 21 s (bands at 32 k-points) and 30 s (bands at 84 k-points) on 16 vCPUs.", "r²SCAN+U single point with band energies (9 atoms, 3×3×3 k-mesh, bands at 12 k-points, spin-polarised): 43 s on 4 vCPUs (Intel Xeon).", "r²SCAN+U+SOC single point with band energies (9 atoms, 3×3×3 k-mesh, bands at 12 k-points): 64 s on 16 vCPUs (Intel Xeon).", "Together these used 4.0 vCPU-hours."]}}